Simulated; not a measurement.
{"formula": "Ni2GaGe2", "space_group": "Pmmn", "property": "Bader charges", "method": {"name": "r²SCAN, with Bader's analysis of the density", "program": "our DFT code", "known_error": "In our tests on over 100 crystals, our DFT code's and VASP's mean charges of an element differed by 0.01 e in the median, and by about 0.3 e at most, in perchlorates, where our DFT code's match a calculation with all the electrons."}, "notes": ["Sites are numbered by element in the order of the structure's list, and are given only where an element's atoms differ by 0.05 e or more.", "A Bader charge is not an oxidation state: in a salt it's usually smaller, and in an alloy it also counts how the atoms share the space.", "Our own script averages the atoms' charges, and gives any maximum of the density on a bond between two like atoms of a non-metal or metalloid to those atoms.", "Electrons between the atoms, as in an electride, count as an atom's unless the density has a maximum there."], "values": {"mean_charges_e": {"Ni": -0.29, "Ga": 0.43, "Ge": 0.08}, "charges_of_unlike_sites_e": {"Ni1": -0.24, "Ni2": -0.34, "Ge1": 0.14, "Ge2": 0.02}, "mean_basin_volumes_Å3": {"Ni": 12.2, "Ga": 13.1, "Ge": 16.1}}, "structure": {"origin_choice": 2, "cell": {"a": 4.045, "b": 4.116, "c": 8.364}, "sites": [["Ni", "2a", 0.25, 0.25, 0.0046], ["Ni", "2a", 0.25, 0.25, 0.338], ["Ga", "2b", 0.25, 0.75, 0.1754], ["Ge", "2b", 0.25, 0.75, 0.4961], ["Ge", "2b", 0.25, 0.75, 0.8304]], "relaxed_in": "r²SCAN", "starting_structure": "a calculated one from the Alexandria database"}, "ground_state": {"method": "r²SCAN", "program": "our DFT code", "energy_above_hull_meV_per_atom": 100, "magnetic_order": "none"}, "run_times": {"this_property": ["Our DFT code, r²SCAN single point with Bader charges (10 atoms, 576 k-points): 85 s on 4 vCPUs (Intel Xeon)."]}}